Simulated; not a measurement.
{"material": "amorphous Ga₀.₉Ti₀.₁O₁.₅₅ on GaN", "family": "amorphous insulators on GaN and silicon carbide", "design": {"channel": "GaN", "host": "Ga", "guest": "Ti", "share": 0.1, "nitrogen": 0}, "what": "one cell of amorphous Ga₀.₉Ti₀.₁O₁.₅₅", "formula": "Ga42Ti5O73", "method": "Quenched from the melt with the learned potential PET-MAD, which also gave the vibrations, and relaxed with its cell in r²SCAN (our DFT code). The gap with vibrations is from one snapshot, so its difference from the gap at rest is noisy. A gap is at Γ. It passes over one filled level for every 20 anions, and up to as many empty ones that are spread over fewer than ten atoms. The optical permittivity is from r²SCAN in VASP.", "check_against_measurements": {"summary": "Barriers for holes were compared with 18 photoemission values from three groups, mostly of simple oxides on GaN. A change of insulator within one group's values was 0.63 eV off, against 1.03 eV for predicting no change, but among the metal oxides alone it was hardly better than predicting no change. Barriers for electrons failed the same check (1.6 eV off, no better than no change), and oxynitrides, the interface's own dipole and the other properties are unchecked.", "properties": {"barrier for holes": {"bar": "missed, with an error in a change of 0.63 eV, where 0.5 was allowed and predicting no change gives 1.03", "least_change_taken_as_resolved": "0.65 eV"}}, "failed": {"barrier for electrons": "an error in a change of 1.63 eV, against a bar of 0.50 and 1.60 for predicting no change"}}, "known_limit": "Against 12 measured cases on GaN and SiC, ten of this method's conduction edges were within about 0.8 eV, as often high as low. MgO's was about 3 eV too low, and that of an oxide of Al and Ti 1.5 eV too high. So a change in the barrier for electrons between insulators was no better than predicting none.", "caveats": ["By our own rule, a cell is partly crystallised if its cations' strongest Bragg peak is over half a perfect crystal's. Glassy ones have 0.15 to 0.4 of it, and some lie between.", "The hybrid's gaps of these glasses can miss those of real films by about 2 eV either way. Silica's is 9.9 eV against a measured 8.9 (Afanas'ev and Stesmans, 2000), and MgO's barriers on GaN are 2.3 eV for holes and 0.1 for electrons, against a measured 1.2 and 2.8 (Supardan and colleagues, 2019)."], "quench_ps": 14.1, "partly_crystallised": false, "density_g_cm3": 4.906, "optical_permittivity_zz": 3.593, "gap_ev": {"r2scan": 3.006, "hse06": 4.152, "dielectric_dependent_pbe0": 5.172, "dielectric_dependent_pbe0_with_vibrations": 4.947}, "cations": {"Ga": {"anions_around": 4.69, "median_bond_angstrom": 1.908}, "Ti": {"anions_around": 4.8, "median_bond_angstrom": 1.887}}, "largest_force_left_ev_angstrom": 0.052, "structure_from_learned_potential": {"lattice_angstrom": [[11.387, 0.0, 0.0], [0.0, 11.387, 0.0], [0.0, 0.0, 11.387]], "sites_fractional": [["O", 0.3451, 0.5203, 0.3309], ["O", 0.9795, 0.3925, 0.7502], ["O", 0.6603, 0.317, 0.7824], ["O", 0.0941, 0.8983, 0.1918], ["O", 0.503, 0.9042, 0.8919], ["O", 0.8969, 0.6203, 0.6039], ["O", 0.6738, 0.9415, 0.0215], ["Ga", 0.1941, 0.4638, 0.3798], ["O", 0.148, 0.4976, 0.2109], ["O", 0.5113, 0.8457, 0.2059], ["O", 0.0638, 0.2168, 0.5639], ["O", 0.904, 0.4292, 0.1969], ["O", 0.4974, 0.3718, 0.9455], ["O", 0.3107, 0.2273, 0.9073], ["Ga", 0.5053, 0.7553, 0.8263], ["O", 0.4652, 0.6382, 0.9283], ["Ga", 0.7749, 0.6948, 0.707], ["Ga", 0.9901, 0.1031, 0.4498], ["Ti", 0.683, 0.4336, 0.6827], ["Ti", 0.9941, 0.2411, 0.7072], ["O", 0.3034, 0.184, 0.4393], ["Ga", 0.2978, 0.6143, 0.9263], ["Ga", 0.6655, 0.3296, 0.9441], ["Ga", 0.2867, 0.0147, 0.505], ["Ga", 0.1602, 0.6549, 0.1799], ["Ti", 0.1147, 0.4247, 0.8386], ["Ga", 0.7729, 0.0584, 0.0668], ["O", 0.8103, 0.614, 0.3467], ["O", 0.84, 0.0351, 0.4961], ["Ga", 0.9781, 0.3513, 0.3224], ["Ga", 0.4999, 0.9194, 0.0557], ["Ga", 0.9768, 0.8439, 0.297], ["O", 0.9847, 0.9325, 0.6734], ["O", 0.029, 0.4941, 0.4098], ["Ti", 0.2123, 0.1342, 0.8065], ["Ti", 0.5769, 0.1771, 0.172], ["Ga", 0.2297, 0.4087, 0.105], ["O", 0.3099, 0.2779, 0.1549], ["O", 0.1356, 0.309, 0.3372], ["O", 0.6703, 0.4851, 0.0153], ["Ga", 0.3138, 0.1358, 0.0464], ["O", 0.4825, 0.3635, 0.4431], ["Ga", 0.4335, 0.6808, 0.2714], ["O", 0.6715, 0.7603, 0.8183], ["O", 0.6371, 0.1675, 0.5125], ["Ga", 0.8858, 0.5893, 0.1997], ["O", 0.2403, 0.4141, 0.5296], ["O", 0.9446, 0.0191, 0.3011], ["O", 0.8952, 0.2378, 0.403], ["Ga", 0.0128, 0.6513, 0.7084], ["Ga", 0.7047, 0.7397, 0.3965], ["O", 0.3639, 0.6163, 0.5611], ["Ga", 0.5993, 0.0119, 0.5611], ["Ga", 0.5088, 0.5168, 0.0341], ["O", 0.3357, 0.9488, 0.3514], ["O", 0.823, 0.9951, 0.8377], ["O", 0.7593, 0.5436, 0.7796], ["O", 0.9981, 0.2229, 0.1681], ["Ga", 0.0342, 0.0606, 0.1661], ["O", 0.3356, 0.5163, 0.0556], ["O", 0.6801, 0.9658, 0.6854], ["Ga", 0.8407, 0.0067, 0.6667], ["Ga", 0.8025, 0.5271, 0.935], ["O", 0.4652, 0.7771, 0.6729], ["O", 0.2579, 0.1074, 0.6595], ["O", 0.5551, 0.3257, 0.2046], ["O", 0.2788, 0.7349, 0.2551], ["Ga", 0.9436, 0.6243, 0.4507], ["Ga", 0.23, 0.8614, 0.9437], ["O", 0.1663, 0.2905, 0.7498], ["O", 0.4483, 0.0514, 0.5362], ["O", 0.2881, 0.7533, 0.8313], ["O", 0.2525, 0.8783, 0.5847], ["O", 0.8049, 0.8389, 0.3068], ["Ga", 0.7757, 0.9951, 0.3469], ["O", 0.9301, 0.0316, 0.0411], ["O", 0.8902, 0.624, 0.0324], ["Ga", 0.255, 0.8996, 0.2189], ["O", 0.0069, 0.6925, 0.2251], ["Ga", 0.481, 0.1994, 0.4576], ["O", 0.9084, 0.7307, 0.8072], ["O", 0.1658, 0.6838, 0.0199], ["Ga", 0.2436, 0.2028, 0.2874], ["O", 0.6288, 0.93, 0.4193], ["O", 0.0659, 0.859, 0.9262], ["O", 0.8498, 0.3677, 0.9507], ["Ga", 0.3992, 0.4536, 0.5677], ["O", 0.6857, 0.197, 0.0357], ["Ga", 0.0874, 0.8661, 0.5633], ["O", 0.8521, 0.1771, 0.6659], ["O", 0.3287, 0.8799, 0.0712], ["Ga", 0.4953, 0.9551, 0.3266], ["O", 0.276, 0.4788, 0.8297], ["Ga", 0.3891, 0.3516, 0.8292], ["O", 0.7635, 0.3895, 0.5577], ["O", 0.4653, 0.086, 0.082], ["O", 0.2374, 0.027, 0.9272], ["O", 0.7147, 0.083, 0.2226], ["O", 0.119, 0.0057, 0.4605], ["O", 0.0695, 0.5805, 0.844], ["O", 0.0438, 0.1224, 0.8225], ["Ga", 0.2975, 0.7389, 0.6544], ["Ga", 0.6753, 0.9205, 0.8555], ["Ga", 0.952, 0.3354, 0.0672], ["Ga", 0.5262, 0.67, 0.5637], ["O", 0.0073, 0.7793, 0.4432], ["Ga", 0.9743, 0.983, 0.8822], ["O", 0.3924, 0.3215, 0.6706], ["O", 0.6908, 0.7195, 0.5634], ["Ga", 0.2313, 0.2615, 0.5839], ["O", 0.5417, 0.6969, 0.3972], ["O", 0.2099, 0.0835, 0.177], ["O", 0.1025, 0.3792, 0.9959], ["Ga", 0.782, 0.2353, 0.5233], ["Ga", 0.4785, 0.4361, 0.295], ["O", 0.5022, 0.1213, 0.3096], ["O", 0.5238, 0.5653, 0.1954], ["Ga", 0.0083, 0.705, 0.9448], ["O", 0.5503, 0.5157, 0.6312], ["O", 0.1335, 0.7093, 0.6305]]}, "structure_after_r2scan": {"lattice_angstrom": [[11.363, 0.106, 0.15], [0.106, 11.517, -0.082], [0.15, -0.082, 11.218]], "sites_fractional": [["O", 0.3192, 0.4323, 0.2943], ["O", 0.9847, 0.3968, 0.7534], ["O", 0.6598, 0.3211, 0.7787], ["O", 0.0977, 0.8928, 0.1918], ["O", 0.4995, 0.9065, 0.8883], ["O", 0.9001, 0.6176, 0.6084], ["O", 0.6713, 0.94, 0.0219], ["Ga", 0.1758, 0.4475, 0.3842], ["O", 0.1344, 0.5051, 0.2104], ["O", 0.5157, 0.8549, 0.2083], ["O", 0.0633, 0.219, 0.5657], ["O", 0.8992, 0.4275, 0.1949], ["O", 0.4978, 0.3713, 0.9444], ["O", 0.3233, 0.2138, 0.8951], ["Ga", 0.5, 0.7572, 0.8242], ["O", 0.4661, 0.6398, 0.9283], ["Ga", 0.777, 0.6929, 0.71], ["Ga", 0.989, 0.1051, 0.4526], ["Ti", 0.6795, 0.4412, 0.6859], ["Ti", 0.9935, 0.2454, 0.7126], ["O", 0.3044, 0.1908, 0.4388], ["Ga", 0.2985, 0.6117, 0.9227], ["Ga", 0.6672, 0.3298, 0.944], ["Ga", 0.2835, 0.0147, 0.5077], ["Ga", 0.1673, 0.6577, 0.1833], ["Ti", 0.1204, 0.4256, 0.8424], ["Ga", 0.7768, 0.0552, 0.0529], ["O", 0.8138, 0.62, 0.3473], ["O", 0.8401, 0.0353, 0.5007], ["Ga", 0.966, 0.3398, 0.3151], ["Ga", 0.5007, 0.9237, 0.0539], ["Ga", 0.9789, 0.8449, 0.2996], ["O", 0.9815, 0.9371, 0.6852], ["O", 0.0157, 0.4855, 0.413], ["Ti", 0.2119, 0.1308, 0.8063], ["Ti", 0.5792, 0.1765, 0.1667], ["Ga", 0.2497, 0.4155, 0.1356], ["O", 0.3018, 0.2646, 0.1397], ["O", 0.1228, 0.2978, 0.3365], ["O", 0.6674, 0.4849, 0.0191], ["Ga", 0.3124, 0.1292, 0.0409], ["O", 0.4896, 0.3731, 0.4457], ["Ga", 0.4545, 0.7096, 0.2608], ["O", 0.6681, 0.7629, 0.8159], ["O", 0.6312, 0.1743, 0.5229], ["Ga", 0.8977, 0.5864, 0.2022], ["O", 0.2349, 0.4187, 0.5347], ["O", 0.9482, 0.0212, 0.3029], ["O", 0.8877, 0.2342, 0.407], ["Ga", 0.0164, 0.648, 0.7107], ["Ga", 0.7119, 0.7483, 0.3981], ["O", 0.3661, 0.6161, 0.5441], ["Ga", 0.5987, 0.0188, 0.5641], ["Ga", 0.5061, 0.5177, 0.0318], ["O", 0.3356, 0.9507, 0.3524], ["O", 0.8181, 0.002, 0.8462], ["O", 0.7575, 0.5451, 0.785], ["O", 0.9877, 0.2201, 0.1649], ["Ga", 0.0348, 0.0594, 0.1633], ["O", 0.3359, 0.5191, 0.055], ["O", 0.6774, 0.9722, 0.6888], ["Ga", 0.8365, 0.0166, 0.6714], ["Ga", 0.8033, 0.5248, 0.9401], ["O", 0.4634, 0.7741, 0.6673], ["O", 0.2571, 0.1072, 0.6553], ["O", 0.5585, 0.3252, 0.1968], ["O", 0.2897, 0.7314, 0.2584], ["Ga", 0.9432, 0.6254, 0.4516], ["Ga", 0.2296, 0.8567, 0.9473], ["O", 0.1686, 0.2876, 0.7535], ["O", 0.4481, 0.0489, 0.5266], ["O", 0.2936, 0.7509, 0.8284], ["O", 0.2512, 0.8799, 0.5889], ["O", 0.8093, 0.8445, 0.305], ["Ga", 0.7789, 0.0013, 0.3439], ["O", 0.9358, 0.0238, 0.0379], ["O", 0.8936, 0.6204, 0.035], ["Ga", 0.2557, 0.9, 0.2214], ["O", 0.0109, 0.6943, 0.2291], ["Ga", 0.4783, 0.2081, 0.4616], ["O", 0.9083, 0.7295, 0.8115], ["O", 0.1713, 0.6905, 0.0217], ["Ga", 0.2454, 0.2041, 0.2846], ["O", 0.6339, 0.9378, 0.4197], ["O", 0.0679, 0.855, 0.9195], ["O", 0.8464, 0.3649, 0.9496], ["Ga", 0.3966, 0.4564, 0.5703], ["O", 0.6844, 0.1915, 0.0249], ["Ga", 0.086, 0.8667, 0.5684], ["O", 0.8499, 0.1837, 0.672], ["O", 0.3326, 0.8783, 0.0718], ["Ga", 0.496, 0.9673, 0.3361], ["O", 0.2831, 0.4748, 0.8257], ["Ga", 0.3932, 0.3445, 0.8269], ["O", 0.7595, 0.3962, 0.5555], ["O", 0.4642, 0.0843, 0.0831], ["O", 0.2334, 0.0235, 0.9291], ["O", 0.7187, 0.0847, 0.2163], ["O", 0.1161, 0.0046, 0.4675], ["O", 0.0778, 0.5832, 0.8461], ["O", 0.0423, 0.1248, 0.8246], ["Ga", 0.2982, 0.7384, 0.6481], ["Ga", 0.6716, 0.9205, 0.8541], ["Ga", 0.9548, 0.3347, 0.062], ["Ga", 0.5305, 0.6678, 0.5591], ["O", 0.0025, 0.782, 0.4498], ["Ga", 0.9768, 0.9771, 0.8685], ["O", 0.3938, 0.3177, 0.6623], ["O", 0.6943, 0.7171, 0.5639], ["Ga", 0.2306, 0.265, 0.5856], ["O", 0.55, 0.7077, 0.3944], ["O", 0.207, 0.0782, 0.1828], ["O", 0.1025, 0.3802, 0.9951], ["Ga", 0.7761, 0.2414, 0.5318], ["Ga", 0.4795, 0.4327, 0.2931], ["O", 0.5053, 0.1285, 0.3109], ["O", 0.511, 0.5663, 0.2022], ["Ga", 0.0102, 0.7055, 0.9478], ["O", 0.5435, 0.521, 0.6394], ["O", 0.1347, 0.7107, 0.63]]}, "run_times": ["r²SCAN and HSE06 on the channel's crystal in our DFT code (4 atoms): 11 s on 16 vCPUs (Intel Xeon).", "melt, quench and vibrations of the glass with PET-MAD, 6 runs (120 atoms): 1,070 to 3,274 s each on 4 vCPUs (AMD EPYC, Intel Xeon).", "r²SCAN relaxation of the glass in our DFT code, 6 runs (120 atoms): 166 to 704 s each on 16 vCPUs (AMD EPYC, Intel Xeon).", "levels of the glass in our DFT code, once with HSE06 and twice with dielectric-dependent PBE0, 6 runs (120 atoms): 421 to 1,448 s each on 16 vCPUs (AMD EPYC, Intel Xeon).", "melt and quench of the insulator on the channel with PET-MAD, 10 runs (302 atoms): 1,034 to 2,246 s each on 16 vCPUs (AMD EPYC, Intel Xeon).", "r²SCAN relaxation of the stack in our DFT code, 10 runs (392 atoms): 393 to 723 s each on 16 vCPUs (AMD EPYC, Intel Xeon)."]}